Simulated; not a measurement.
{"formula": "TiRuRhGa", "space_group": "F-43m", "property": "band gap", "method": {"name": "HSE06, without phonons or spin–orbit coupling, but for the values that name the coupling", "program": "dft"}, "notes": ["The change that spin–orbit coupling makes to the gap is from HSE06 made self-consistent with it."], "caution": "Some of these results are doubtful; see the notes after them.", "values": {"band_gap_eV": 0.11, "gap_type": "direct", "valence_top_at": "Γ", "conduction_bottom_at": "Γ", "least_direct_gap_eV": 0.11, "band_gap_with_spin_orbit_eV": 0.1, "least_direct_gap_with_spin_orbit_eV": 0.1}, "structure": {"cell": {"a": 6.054}, "sites": [["Ti", "4a", 0, 0, 0], ["Ru", "4c", 0.25, 0.25, 0.25], ["Rh", "4d", 0.75, 0.75, 0.75], ["Ga", "4b", 0.5, 0.5, 0.5]], "relaxed_in": "r²SCAN", "starting_structure": "a calculated one from the Alexandria database"}, "ground_state": {"method": "r²SCAN", "program": "dft", "energy_above_hull_meV_per_atom": 0, "band_gap_eV": 0.0, "magnetic_order": "none"}, "notes_on_the_results": {"notes": ["In so narrow a gap the coupling may have inverted the bands, which this calculation doesn't check."], "on_the_method": {"known_error": "In our tests on 13 compounds of Ru, Rh or Os without moments, to which it gave under 2.3 eV, HSE06's gap was always wider than the measured one, by 0.35 eV on average."}}, "run_times": {"this_property": ["HSE06 single point with band energies, 5 runs (4 atoms, 7×7×7 k-mesh): from 14 s to 16 s (both of those: bands at 2 k-points) on 16 vCPUs (AMD EPYC), summing to 76 s.", "r²SCAN+SOC single point with band energies (4 atoms, 8×8×8 k-mesh, with a search for the band edges over many further k-points): 10 s on 4 vCPUs (AMD EPYC).", "HSE06+SOC single point with band energies, 5 runs (4 atoms, 7×7×7 k-mesh): from 1.8 min to 2.0 min (both of those: bands at 2 k-points) on 16 vCPUs (AMD EPYC), summing to 9.7 min.", "Together these used 2.9 vCPU-hours."]}}